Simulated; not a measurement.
{"formula": "MgS2O7", "space_group": "P-1", "property": "surface energy and band edges", "of": {"face": "(1 0 1)", "termination": "2 O, with SO2 at 1.14 Å beneath it as cut"}, "method": {"name": "r²SCAN on a slab, with HSE06 for the band edges that are marked so", "program": "dft", "known_error": "In our tests on ten faces, ionisation energies were on average 0.4 eV off in HSE06 and 0.8 in r²SCAN, and up to 1.1 and 1.7 too low (MgO), and seven faces' affinities 0.3 and 0.4 eV off on average, and up to 0.9 and 1.2; the surface energy is untested."}, "notes": ["The band edges are the crystal's own, and leave out the face's states in the gap.", "The cut isn't flat, but goes round some atoms.", "The cut breaks 5.8 Mg–O (2.04 to 2.06 Å) bonds per nm², for the two new faces together.", "The slab is bare and stoichiometric. A learned potential (PET-OMat) chose its cut and starting positions, from which r²SCAN relaxed it, with its middle held. A reconstruction may have been missed.", "The remaining notes are on the crystal's structure and ground state.", "The gap in r²SCAN is typically 20 to 30% too narrow, by our tests."], "caution": "Some of these results are doubtful; see the notes after them.", "values": {"surface_energy_J_per_m2": 0.35, "ionisation_energy_eV": 9.29, "electron_affinity_eV": 2.67, "ionisation_energy_hse06_eV": 10.21, "electron_affinity_hse06_eV": 2.34, "gap_at_face_eV": 6.14, "filled_surface_states_above_valence_top_eV": 0.48, "tensile_surface_stress_averaged_over_directions_N_per_m": 0.6, "outer_atoms_move_out_from_slab_middle_A": {"O": {"least": 0.08, "greatest": 0.19}}}, "structure": {"cell": {"a": 4.912, "b": 6.978, "c": 8.241, "alpha": 92.39, "beta": 94.72, "gamma": 105.92}, "sites": [["Mg", "1a", 0, 0, 0], ["Mg", "1h", 0.5, 0.5, 0.5], ["S", "2i", 0.0032, 0.6427, 0.2661], ["S", "2i", 0.3689, 0.7506, 0.811], ["O", "2i", 0.0885, 0.8072, 0.1643], ["O", "2i", 0.1597, 0.3208, 0.6034], ["O", "2i", 0.159, 0.8596, 0.8199], ["O", "2i", 0.2175, 0.5245, 0.8624], ["O", "2i", 0.2308, 0.5571, 0.3155], ["O", "2i", 0.3969, 0.1894, 0.0633], ["O", "2i", 0.4464, 0.7294, 0.6469]], "relaxed_in": "r²SCAN", "starting_structure": "a calculated one from the Materials Project", "slab": {"atoms": 100, "thickness_A": 19.6, "surface_cell": {"a": 6.98, "b": 9.93, "gamma": 84.2}}}, "ground_state": {"method": "r²SCAN", "program": "dft", "energy_above_hull_meV_per_atom": 0, "magnetic_order": "none"}, "notes_on_the_results": {"notes": ["The gap is wider than any in our tests, so the band edges may be off by more than in those."]}, "run_times": {"this_property": ["The learned potential PET-OMat, first guess at the structure, which DFT may not use (20 atoms): 14 s on 4 vCPUs (AMD EPYC).", "The learned potential PET-OMat, screening and relaxations of candidate slabs, 3 runs (at most 128 atoms): from 3.4 min (1 face) to 14 min (12 faces) on 16 vCPUs (AMD EPYC), summing to 22 min.", "r²SCAN relaxation in a fixed cell, 2 runs (cell with vacuum, 7 steps): 50 s (60 atoms, 6 k-points) and 64 s (40 atoms, 8 k-points) on 4 vCPUs.", "r²SCAN single point, 4 runs: from 9 s (20 atoms, 50 k-points) to 70 s (40 atoms, 10 k-points, cell with vacuum) on 4 vCPUs, summing to 2.5 min.", "r²SCAN relaxation in a fixed cell, 4 runs (cell with vacuum): from 30 s (80 atoms, 4 k-points, 7 steps) to 1.9 min (100 atoms, 6 k-points, 7 steps) on 16 vCPUs, summing to 4.3 min.", "r²SCAN single point, 6 runs (cell with vacuum): from 14 s (60 atoms, 10 k-points) to 65 s (120 atoms, 9 k-points) on 16 vCPUs, summing to 3.6 min.", "r²SCAN single point, 2 runs: 29 s (40 atoms, 36 k-points) and 82 s (80 atoms, 9 k-points, cell with vacuum) on 4 vCPUs.", "r²SCAN single point with band energies, 3 runs (cell with vacuum): from 63 s (60 atoms, 10 k-points, bands at 22 k-points) to 3.1 min (120 atoms, 9 k-points, bands at 17 k-points) on 16 vCPUs (Intel Xeon), summing to 5.3 min.", "r²SCAN single point with band energies, 2 runs (20 atoms, bands at 1 k-point): 11 s (24 k-points) and 18 s (30 k-points) on 4 vCPUs (Intel Xeon).", "HSE06 single point, 4 runs: from 15 s (20 atoms, 24 k-points) to 3.9 min (80 atoms, 4 k-points, cell with vacuum) on 16 vCPUs (Intel Xeon), summing to 7.2 min.", "Together these used 12 vCPU-hours.", "These runs were for 3 cuts of its faces together."]}}